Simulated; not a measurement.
{"formula": "BaGaUO5", "space_group": "C2/c", "property": "band gap", "method": {"name": "HSE06, without phonons or spin–orbit coupling", "program": "dft", "known_error": "We have no test on such magnets, and in our tests on four magnetic dioxides of actinides HSE06 missed the measured gap by 0.3 eV on average."}, "notes": ["Spin–orbit coupling, which is left out, splits a partly filled f shell, and may change this gap markedly.", "The remaining notes are on the crystal's structure and ground state.", "The ground state's moments on uranium are the spins alone, without the orbital moments that spin–orbit coupling brings. The real moments on uranium, and their order, may be quite different, or they may vanish.", "r²SCAN+U can choose the wrong magnetic order, or give one to a crystal that really has none."], "values": {"band_gap_eV": 3.91, "gap_type": "direct", "valence_top_at": "Γ", "conduction_bottom_at": "Γ", "least_direct_gap_eV": 3.91, "band_gap_with_spin_orbit_eV": null, "sizes_of_the_largest_moments_within_atomic_spheres_μB": {"U": 0.87}}, "structure": {"cell": {"a": 7.282, "b": 9.84, "c": 7.938, "beta": 113.13}, "sites": [["Ba", "4e", 0, 0.3363, 0.25], ["Ga", "4e", 0, 0.6869, 0.25], ["U", "4a", 0, 0, 0], ["O", "4e", 0, 0.0719, 0.25], ["O", "8f", 0.0943, 0.204, 0.6098], ["O", "8f", 0.193, 0.4319, 0.9041]], "relaxed_in": "r²SCAN+U (U = 1 eV on uranium)", "starting_structure": "a calculated one from the Alexandria database"}, "ground_state": {"method": "r²SCAN+U", "program": "dft", "energy_above_hull_meV_per_atom": 24, "band_gap_eV": 2.59, "band_gap_with_spin_orbit_eV": 2.24, "magnetic_order": "antiferromagnetic"}, "notes_on_the_results": {"notes": ["HSE06 with spin–orbit coupling isn't set up here for magnets. The change that the coupling makes in r²SCAN+U would leave a gap of 3.55 eV, but what it does to this partly filled shell there needn't hold in HSE06."]}, "run_times": {"this_property": ["HSE06 single point with band energies, 2 runs (16 atoms, 30 k-points, spin-polarised): 3.6 min (bands at 5 k-points) and 8.5 min (bands at 7 k-points) on 16 vCPUs.", "PBEsol+U single point, 2 runs (16 atoms, 12 k-points, spin-polarised): 15 to 18 s each on 4 vCPUs (Intel Xeon).", "PBEsol+U search for the lowest filling of the orbitals (16 atoms, 12 k-points, spin-polarised, light settings): 18 s on 4 vCPUs (Intel Xeon).", "Together these used 3.3 vCPU-hours."]}}